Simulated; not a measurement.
{"formula": "Ni5ZnAl2", "space_group": "I4/mmm", "property": "Bader charges", "method": {"name": "r²SCAN, with Bader's analysis of the density", "program": "our DFT code", "known_error": "In our tests on over 100 crystals, our DFT code's and VASP's mean charges of an element differed by 0.01 e in the median, and by about 0.3 e at most, in perchlorates, where our DFT code's match a calculation with all the electrons."}, "notes": ["Sites are numbered by element in the order of the structure's list, and are given only where an element's atoms differ by 0.05 e or more.", "A Bader charge is not an oxidation state: in a salt it's usually smaller, and in an alloy it also counts how the atoms share the space.", "Our own script averages the atoms' charges, and gives any maximum of the density on a bond between two like atoms of a non-metal or metalloid to those atoms.", "Electrons between the atoms, as in an electride, count as an atom's unless the density has a maximum there."], "structure": {"cell": {"a": 4.089, "c": 10.834}, "sites": [["Ni", "2a", 0, 0, 0], ["Ni", "8g", 0, 0.5, 0.1248], ["Zn", "2b", 0, 0, 0.5], ["Al", "4e", 0, 0, 0.2453]], "relaxed_in": "r²SCAN", "starting_structure": "a calculated one from the Alexandria database"}, "values": {"mean_charges_e": {"Ni": -0.82, "Zn": 0.21, "Al": 1.94}, "charges_of_unlike_sites_e": {"Ni1": -0.21, "Ni2": -0.97}, "mean_basin_volumes_Å3": {"Ni": 13.7, "Zn": 11.0, "Al": 5.4}}, "ground_state": {"method": "r²SCAN", "program": "our DFT code", "energy_above_hull_meV_per_atom": 54, "magnetic_order": "none"}, "run_times": {"this_property": ["Our DFT code, r²SCAN single point with Bader charges (8 atoms, 972 k-points): 53 s on 4 vCPUs (Intel Xeon)."]}}